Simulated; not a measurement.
{"material": "I4/mmm ZrAl₃(001) on P6₃/mmc Cr₂AlC(0001)", "family": "joints between two conductors", "design": {"substrate": "Cr2AlC", "film": "ZrAl3", "fit": 1}, "method": "One abrupt interface between two stoichiometric slabs in vacuum, at 0 K, with the film strained to the substrate. Indices are on the axes of each space group's standard setting. Each crystal was relaxed beforehand in r²SCAN+rVV10 in VASP. The learned potential PET-MAD ranked its faces and endings, and with D3 chose the arrangement, and but for magnetic metals and some other magnets set the film's thinning and inner displacements and each slab's far face, which DFT holds as they are. r²SCAN+rVV10 in our DFT code (PAW, 480 eV, dipole correction) relaxed up to 6 Å on each side of the interface, and the same atoms of each slab alone, for up to three pairs of endings. The values are those of the pair with the highest work of separation less the cost of its two cuts, which is the potential's less what the bare slabs gain in DFT.", "check_against_measurements": {"summary": "The works were compared with published values for 30 pairs. The 6 pairs of solid elements, whose values rest on estimated surface energies, were 0.27 J/m² off (root mean square), but the 24 of a metal on a carbide, nitride or boride, mostly measured as liquid drops and then raised by 28% (the median by which the solid metals' calculated surface energies exceed their liquids' measured surface tensions), were 1.3 J/m² too high on average, and their differences hardly beat predicting none (1.15 against 1.26 J/m²). The work functions of 41 faces, nearly all of elements, were 0.31 eV off, and 0.11 eV too low on average. Works between other compounds, and the distance, are unchecked. About a fifth of the library was added after this comparison: most of its magnets, ordered alloys and semimetals, every crystal of over 24 atoms, and those with Pr, Nd or a noble gas.", "properties": {"work of separation": {"bar": "missed, with an error in a change of 1.18 J/m², against a bar of 0.45 and 1.44 for predicting no change", "least_change_taken_as_resolved": "1.45 J/m²"}, "contact potential": {"bar": "missed, with an error in a change of 0.41 eV, against a bar of 0.30 and 0.82 for predicting no change", "least_change_taken_as_resolved": "0.45 eV"}}}, "warnings": ["Cr₂AlC is taken to have no magnetic order, and so has no spin here, whether or not r²SCAN would give it a moment.", "Nothing tests how far the two crystals would react in time, or whether this interface could be grown. Other faces, endings or oxygen contents can give very different values."], "substrate": {"formula": "Cr2AlC", "space_group": "P6_3/mmc", "lattice_lengths_A": [2.824, 2.824, 12.603], "face": "(0001)", "cells_in_the_ending": 1, "outer_planes_before_relaxing": "Cr, C at 1.1 Å, Cr at 2.1 Å", "on_the_relaxed_bare_face": "each element's outermost atom lies at a depth of 0.0 Å for Cr, 1.0 Å for C and 4.2 Å for Al", "bare_work_function_eV": 4.73}, "film": {"formula": "ZrAl3", "space_group": "I4/mmm", "lattice_lengths_A": [3.994, 3.994, 17.179], "face": "(001)", "cells_in_the_ending": 1, "outer_planes_before_relaxing": "Al₂, ZrAl at 2.2 Å", "on_the_relaxed_bare_face": "each element's outermost atom lies at a depth of 0.0 Å for Al and 2.1 Å for Zr", "note": "The lattice lengths are the unstrained crystal's, and the bare levels the strained film's.", "bare_work_function_eV": 4.23}, "fit": "7 cells of ZrAl₃(001) on 16 of Cr₂AlC(0001), with [1-10] along [11-20], in 110.5 Å² and 240 atoms; the film is strained by +0.0% and −1.0% in the plane and +0.4% along its normal", "values": {"work_of_separation_J_per_m2": 4.47, "shortest_distance_across_A": 2.46, "contact_potential_eV": -0.5}, "standard_errors": {}, "definitions": {"work_of_separation_J_per_m2": "The energy to part the interface into two relaxed slabs, with the film still strained.", "shortest_distance_across_A": "The shortest distance between an atom of the substrate and one of the film.", "contact_potential_eV": "The film's work function less the substrate's, on the bare faces that join."}, "search": ["the learned potential PET-MAD, with D3's dispersion, relaxed 32 placings of 4 pairs of endings, and has a work of separation of 4.57 J/m² for this one", "Cr₂AlC ends, before relaxing and in one cell of its face, in Cr, C at 1.1 Å, Cr at 2.1 Å", "ZrAl₃ ends, before relaxing and in one cell of its face, in Al₂, ZrAl at 2.2 Å"], "other_endings": ["in the same DFT with ZrAl₃ ending in ZrAl, Al₂ at 2.2 Å, which ranks 0.21 J/m² behind: contact potential −0.46 eV and work of separation 4.25 J/m², with a bare work function of 4.27 eV for ZrAl₃ and Al–Cr nearest across (its joined cell's furthest atom, of Al, moved 0.57 Å)"], "bonding": "shortest distance across 2.46 Å (Al–Cr, the film's atom first); contacts within 1.17 times their covalent radii and 0.7 Å of both atoms' shortest: Al–Cr 36.2 per nm² at 2.46–2.96 Å", "structure": {"cell_A": [[-5.648, 0.0, 0.0], [-2.824, -19.567, 0.0], [0.0, 0.0, 40.96]], "symbols": "Al Cr C Cr Al Cr C Cr Al Cr C Cr Al Cr C Cr Al Cr C Cr Al Cr C Cr Al Cr C Cr Al Cr C Cr Al Cr C Cr Al Cr C Cr Al Cr C Cr Al Cr C Cr Al Cr C Cr Al Cr C Cr Al Cr C Cr Al Cr C Cr Al Cr C Cr Al Cr C Cr Al Cr C Cr Al Cr C Cr Al Cr C Cr Al Cr C Cr Al Cr C Cr Al Cr C Cr Al Cr C Cr Al Cr C Cr Al Cr C Cr Al Cr C Cr Al Cr C Cr Al Cr C Cr Al Cr C Cr Al Cr C Cr Al Zr Al Al Zr Al Al Al Al Zr Al Al Zr Al Al Al Al Zr Al Al Zr Al Al Al Al Zr Al Al Zr Al Al Al Al Zr Al Al Zr Al Al Al Al Zr Al Al Zr Al Al Al Al Zr Al Al Zr Al Al Al Al Zr Al Al Zr Al Al Al Al Zr Al Al Zr Al Al Al Al Zr Al Al Zr Al Al Al Al Zr Al Al Zr Al Al Al Al Zr Al Al Zr Al Al Al Al Zr Al Al Zr Al Al Al Al Zr Al Al Zr Al Al Al", "substrate_atoms": 128, "positions_from_the_learned_potential_A": [[-7.07, -15.48, 6.59], [-5.65, -16.3, 8.76], [-7.06, -17.12, 9.82], [-7.06, -15.49, 10.9], [-5.65, -16.31, 13.0], [-7.06, -15.49, 15.1], [-7.03, -17.1, 16.19], [-5.63, -16.27, 17.27], [-4.24, -15.48, 6.59], [-2.82, -16.3, 8.76], [-4.24, -17.12, 9.82], [-4.24, -15.49, 10.9], [-2.83, -16.31, 13.0], [-4.24, -15.49, 15.1], [-4.22, -17.1, 16.19], [-2.8, -16.27, 17.26], [-5.65, -13.04, 6.59], [-4.24, -13.86, 8.76], [-5.65, -14.67, 9.82], [-5.65, -13.04, 10.9], [-4.24, -13.87, 12.97], [-5.65, -13.06, 15.04], [-5.67, -14.66, 16.16], [-4.26, -13.8, 17.22], [-7.07, -10.59, 6.59], [-5.65, -11.41, 8.76], [-7.06, -12.23, 9.82], [-7.06, -10.6, 10.9], [-5.65, -11.42, 12.97], [-7.06, -10.6, 15.03], [-7.05, -12.24, 16.1], [-5.61, -11.45, 17.14], [-2.83, -13.04, 6.59], [-7.06, -13.86, 8.76], [-2.82, -14.67, 9.82], [-2.82, -13.04, 10.9], [-7.06, -13.87, 12.97], [-2.82, -13.06, 15.04], [-2.84, -14.66, 16.15], [-7.1, -13.84, 17.21], [-4.24, -10.59, 6.59], [-2.82, -11.41, 8.76], [-4.24, -12.23, 9.82], [-4.24, -10.6, 10.9], [-2.83, -11.42, 12.97], [-4.24, -10.6, 15.03], [-4.22, -12.23, 16.06], [-2.8, -11.41, 17.14], [-5.65, -8.15, 6.59], [-4.24, -8.97, 8.76], [-5.65, -9.78, 9.82], [-5.65, -8.15, 10.9], [-4.24, -8.95, 12.98], [-5.66, -8.15, 15.09], [-5.67, -9.81, 16.12], [-4.28, -9.01, 17.2], [-2.83, -8.15, 6.59], [-1.41, -8.97, 8.76], [-2.82, -9.78, 9.82], [-2.82, -8.15, 10.9], [-1.41, -8.96, 12.98], [-2.82, -8.15, 15.09], [-2.85, -9.79, 16.11], [-1.44, -9.05, 17.22], [-4.24, -5.7, 6.59], [-2.82, -6.52, 8.76], [-4.24, -7.33, 9.82], [-4.24, -5.7, 10.9], [-2.83, -6.51, 13.01], [-4.24, -5.72, 15.14], [-4.23, -7.37, 16.18], [-2.81, -6.58, 17.28], [-5.65, -3.26, 6.59], [-4.24, -4.07, 8.76], [-5.65, -4.89, 9.82], [-5.65, -3.26, 10.9], [-4.24, -4.07, 13.03], [-5.65, -3.27, 15.16], [-5.67, -4.91, 16.23], [-4.26, -4.11, 17.3], [-1.42, -5.7, 6.59], [-5.65, -6.52, 8.76], [-1.41, -7.33, 9.82], [-1.41, -5.7, 10.9], [-5.65, -6.51, 13.01], [-1.42, -5.72, 15.14], [-1.41, -7.37, 16.19], [-5.63, -6.58, 17.28], [-2.83, -3.26, 6.59], [-1.41, -4.07, 8.76], [-2.82, -4.89, 9.82], [-2.82, -3.26, 10.9], [-1.41, -4.07, 13.03], [-2.82, -3.27, 15.16], [-2.84, -4.92, 16.23], [-1.44, -4.1, 17.3], [-4.24, -0.81, 6.59], [-2.82, -1.63, 8.76], [-4.24, -2.44, 9.82], [-4.24, -0.81, 10.9], [-2.83, -1.63, 13.03], [-4.23, -0.82, 15.15], [-4.22, -2.45, 16.24], [-2.81, -1.62, 17.31], [-1.42, -0.81, 6.59], [-5.65, -1.63, 8.76], [-1.41, -2.44, 9.82], [-1.41, -0.81, 10.9], [-5.65, -1.63, 13.03], [-1.41, -0.82, 15.15], [-1.4, -2.45, 16.24], [-5.63, -1.61, 17.3], [-5.65, -17.93, 6.59], [-4.24, -18.75, 8.76], [-5.65, -19.56, 9.82], [-5.65, -17.93, 10.9], [-4.23, -18.76, 13.02], [-5.64, -17.93, 15.13], [-5.66, -19.56, 16.22], [-4.24, -18.72, 17.27], [-2.83, -17.93, 6.59], [-7.06, -18.75, 8.76], [-2.82, -19.56, 9.82], [-2.82, -17.93, 10.9], [-7.06, -18.76, 13.02], [-2.81, -17.93, 15.13], [-2.83, -19.55, 16.22], [-7.06, -18.72, 17.28], [-7.79, -18.49, 34.37], [-4.97, -18.49, 34.21], [-3.55, -17.09, 32.25], [-0.73, -0.32, 32.25], [-4.96, -18.49, 30.23], [-7.79, -18.49, 30.06], [-3.55, -17.09, 27.96], [-0.73, -0.32, 27.96], [-4.96, -18.49, 25.81], [-7.79, -18.49, 25.7], [-0.74, -0.32, 23.69], [-3.56, -17.09, 23.68], [-7.82, -18.52, 21.67], [-5.0, -18.52, 21.55], [-0.81, -0.39, 19.42], [-3.8, -17.23, 19.38], [-2.15, -1.72, 34.37], [-4.97, -1.72, 34.21], [-3.55, -0.32, 32.25], [-3.55, -3.12, 32.25], [-4.96, -1.72, 30.23], [-2.14, -1.72, 30.06], [-3.55, -0.32, 27.96], [-3.55, -3.12, 27.96], [-4.96, -1.72, 25.81], [-2.14, -1.72, 25.7], [-3.55, -3.1, 23.7], [-3.56, -0.32, 23.69], [-2.15, -1.72, 21.68], [-4.97, -1.72, 21.58], [-3.19, -3.21, 19.42], [-3.66, -0.4, 19.45], [-2.15, -7.31, 34.37], [-4.97, -7.31, 34.21], [-3.55, -5.91, 32.25], [-3.55, -8.71, 32.25], [-4.96, -7.31, 30.23], [-2.14, -7.31, 30.06], [-3.55, -5.91, 27.96], [-3.55, -8.71, 27.96], [-4.96, -7.31, 25.81], [-2.14, -7.31, 25.7], [-3.57, -8.7, 23.66], [-3.55, -5.9, 23.7], [-2.16, -7.26, 21.64], [-4.98, -7.28, 21.64], [-3.03, -8.68, 19.32], [-4.03, -5.92, 19.38], [-4.97, -4.51, 34.37], [-2.14, -4.51, 34.21], [-0.73, -3.12, 32.25], [-6.38, -5.91, 32.25], [-2.14, -4.52, 30.23], [-4.96, -4.52, 30.06], [-0.73, -3.12, 27.96], [-6.37, -5.91, 27.96], [-2.14, -4.52, 25.81], [-4.96, -4.52, 25.7], [-6.37, -5.92, 23.69], [-0.73, -3.12, 23.7], [-4.93, -4.49, 21.68], [-2.12, -4.49, 21.64], [-1.15, -5.72, 19.37], [-6.06, -3.08, 19.4], [-2.15, -12.9, 34.37], [-4.97, -12.9, 34.21], [-3.55, -11.5, 32.25], [-3.55, -14.3, 32.25], [-4.96, -12.9, 30.23], [-2.14, -12.9, 30.06], [-3.55, -11.5, 27.96], [-3.55, -14.3, 27.96], [-4.96, -12.9, 25.81], [-2.14, -12.9, 25.7], [-3.55, -14.28, 23.65], [-3.54, -11.49, 23.63], [-2.11, -12.91, 21.55], [-4.94, -12.93, 21.61], [-3.11, -14.57, 19.32], [-4.02, -11.84, 19.26], [-4.97, -10.1, 34.37], [-2.14, -10.11, 34.21], [-6.38, -8.71, 32.25], [-6.38, -11.5, 32.25], [-2.14, -10.11, 30.23], [-4.96, -10.11, 30.06], [-6.38, -8.71, 27.96], [-6.37, -11.5, 27.96], [-2.14, -10.11, 25.81], [-4.96, -10.11, 25.7], [-6.36, -11.51, 23.63], [-6.38, -8.73, 23.65], [-4.95, -10.09, 21.54], [-2.13, -10.08, 21.61], [-6.84, -11.13, 19.26], [-5.89, -8.36, 19.3], [-4.97, -15.69, 34.37], [-7.79, -15.7, 34.21], [-6.38, -14.3, 32.25], [-6.38, -17.09, 32.25], [-7.79, -15.7, 30.23], [-4.96, -15.7, 30.06], [-6.38, -14.3, 27.96], [-6.37, -17.09, 27.96], [-7.79, -15.7, 25.81], [-4.96, -15.7, 25.7], [-6.38, -17.11, 23.69], [-6.39, -14.31, 23.66], [-4.98, -15.75, 21.64], [-7.8, -15.72, 21.61], [-6.68, -17.09, 19.41], [-5.89, -14.27, 19.34]], "relaxed_positions_A": [[-7.07, -15.48, 6.59], [-5.65, -16.3, 8.76], [-7.06, -17.12, 9.82], [-7.06, -15.49, 10.9], [-5.65, -16.32, 12.99], [-7.05, -15.49, 15.06], [-7.04, -17.09, 16.17], [-5.62, -16.25, 17.22], [-4.24, -15.48, 6.59], [-2.82, -16.3, 8.76], [-4.24, -17.12, 9.82], [-4.24, -15.49, 10.9], [-2.83, -16.32, 12.99], [-4.23, -15.49, 15.07], [-4.22, -17.1, 16.17], [-2.79, -16.26, 17.21], [-5.65, -13.04, 6.59], [-4.24, -13.86, 8.76], [-5.65, -14.67, 9.82], [-5.65, -13.04, 10.9], [-4.23, -13.88, 12.96], [-5.66, -13.06, 15.0], [-5.66, -14.66, 16.12], [-4.27, -13.8, 17.14], [-7.07, -10.59, 6.59], [-5.65, -11.41, 8.76], [-7.06, -12.23, 9.82], [-7.06, -10.6, 10.9], [-5.65, -11.42, 12.94], [-7.06, -10.6, 14.98], [-7.05, -12.23, 16.06], [-5.62, -11.44, 17.08], [-2.83, -13.04, 6.59], [-7.06, -13.86, 8.76], [-2.82, -14.67, 9.82], [-2.82, -13.04, 10.9], [-7.06, -13.88, 12.96], [-2.82, -13.06, 15.0], [-2.84, -14.66, 16.11], [-7.1, -13.83, 17.15], [-4.24, -10.59, 6.59], [-2.82, -11.41, 8.76], [-4.24, -12.23, 9.82], [-4.24, -10.6, 10.9], [-2.82, -11.42, 12.95], [-4.24, -10.59, 14.98], [-4.22, -12.23, 16.02], [-2.8, -11.4, 17.08], [-5.65, -8.15, 6.59], [-4.24, -8.97, 8.76], [-5.65, -9.78, 9.82], [-5.65, -8.15, 10.9], [-4.24, -8.95, 12.96], [-5.66, -8.15, 15.04], [-5.66, -9.81, 16.07], [-4.27, -9.0, 17.13], [-2.83, -8.15, 6.59], [-1.41, -8.97, 8.76], [-2.82, -9.78, 9.82], [-2.82, -8.15, 10.9], [-1.41, -8.95, 12.96], [-2.83, -8.15, 15.04], [-2.85, -9.79, 16.05], [-1.44, -9.04, 17.14], [-4.24, -5.7, 6.59], [-2.82, -6.52, 8.76], [-4.24, -7.33, 9.82], [-4.24, -5.7, 10.9], [-2.83, -6.5, 12.99], [-4.24, -5.71, 15.1], [-4.23, -7.37, 16.13], [-2.8, -6.59, 17.22], [-5.65, -3.26, 6.59], [-4.24, -4.07, 8.76], [-5.65, -4.89, 9.82], [-5.65, -3.26, 10.9], [-4.24, -4.07, 13.01], [-5.65, -3.27, 15.13], [-5.67, -4.92, 16.19], [-4.26, -4.12, 17.26], [-1.42, -5.7, 6.59], [-5.65, -6.52, 8.76], [-1.41, -7.33, 9.82], [-1.41, -5.7, 10.9], [-5.65, -6.5, 12.99], [-1.42, -5.72, 15.1], [-1.4, -7.37, 16.14], [-5.63, -6.58, 17.21], [-2.83, -3.26, 6.59], [-1.41, -4.07, 8.76], [-2.82, -4.89, 9.82], [-2.82, -3.26, 10.9], [-1.41, -4.07, 13.01], [-2.83, -3.27, 15.13], [-2.84, -4.92, 16.19], [-1.45, -4.11, 17.25], [-4.24, -0.81, 6.59], [-2.82, -1.63, 8.76], [-4.24, -2.44, 9.82], [-4.24, -0.81, 10.9], [-2.82, -1.63, 13.02], [-4.23, -0.82, 15.13], [-4.22, -2.45, 16.21], [-2.8, -1.63, 17.27], [-1.42, -0.81, 6.59], [-5.65, -1.63, 8.76], [-1.41, -2.44, 9.82], [-1.41, -0.81, 10.9], [-5.65, -1.63, 13.02], [-1.41, -0.82, 15.13], [-1.4, -2.45, 16.21], [-5.62, -1.62, 17.26], [-5.65, -17.93, 6.59], [-4.24, -18.75, 8.76], [-5.65, -19.56, 9.82], [-5.65, -17.93, 10.9], [-4.23, -18.76, 13.01], [-5.65, -17.93, 15.11], [-5.66, -19.55, 16.19], [-4.26, -18.72, 17.23], [-2.83, -17.93, 6.59], [-7.06, -18.75, 8.76], [-2.82, -19.56, 9.82], [-2.82, -17.93, 10.9], [-7.06, -18.76, 13.01], [-2.82, -17.93, 15.11], [-2.83, -19.55, 16.2], [-7.07, -18.72, 17.24], [-7.79, -18.48, 34.32], [-4.96, -18.48, 34.15], [-3.55, -17.08, 32.2], [-0.73, -0.31, 32.2], [-4.96, -18.48, 30.17], [-7.78, -18.48, 30.01], [-3.55, -17.08, 27.91], [-0.72, -0.31, 27.91], [-4.96, -18.48, 25.76], [-7.78, -18.48, 25.65], [-0.73, -0.32, 23.63], [-3.56, -17.09, 23.62], [-7.79, -18.51, 21.6], [-4.98, -18.52, 21.48], [-0.78, -0.39, 19.36], [-3.78, -17.24, 19.32], [-2.14, -1.71, 34.32], [-4.96, -1.71, 34.15], [-3.55, -0.31, 32.2], [-3.55, -3.1, 32.2], [-4.96, -1.71, 30.17], [-2.14, -1.71, 30.01], [-3.55, -0.31, 27.91], [-3.55, -3.11, 27.91], [-4.96, -1.71, 25.76], [-2.14, -1.71, 25.65], [-3.55, -3.09, 23.64], [-3.56, -0.32, 23.63], [-2.16, -1.71, 21.61], [-4.97, -1.71, 21.5], [-3.19, -3.21, 19.35], [-3.62, -0.4, 19.38], [-2.14, -7.3, 34.32], [-4.96, -7.3, 34.15], [-3.55, -5.9, 32.2], [-3.55, -8.7, 32.2], [-4.96, -7.3, 30.17], [-2.14, -7.3, 30.01], [-3.55, -5.9, 27.91], [-3.55, -8.7, 27.91], [-4.96, -7.3, 25.76], [-2.14, -7.3, 25.65], [-3.56, -8.69, 23.59], [-3.54, -5.88, 23.63], [-2.17, -7.24, 21.56], [-4.99, -7.26, 21.57], [-3.02, -8.69, 19.24], [-4.02, -5.92, 19.3], [-4.97, -4.5, 34.32], [-2.14, -4.5, 34.15], [-0.72, -3.11, 32.2], [-6.37, -5.9, 32.2], [-2.13, -4.51, 30.17], [-4.96, -4.5, 30.01], [-0.72, -3.11, 27.91], [-6.37, -5.9, 27.91], [-2.14, -4.5, 25.76], [-4.96, -4.51, 25.65], [-6.37, -5.91, 23.62], [-0.72, -3.1, 23.63], [-4.91, -4.47, 21.61], [-2.1, -4.47, 21.56], [-1.13, -5.7, 19.29], [-6.07, -3.08, 19.33], [-2.14, -12.89, 34.32], [-4.96, -12.89, 34.15], [-3.55, -11.49, 32.2], [-3.55, -14.29, 32.2], [-4.96, -12.89, 30.17], [-2.14, -12.89, 30.01], [-3.55, -11.49, 27.91], [-3.55, -14.29, 27.91], [-4.96, -12.89, 25.76], [-2.14, -12.89, 25.65], [-3.54, -14.28, 23.59], [-3.53, -11.48, 23.57], [-2.1, -12.91, 21.46], [-4.93, -12.92, 21.55], [-3.14, -14.58, 19.25], [-4.03, -11.86, 19.17], [-4.97, -10.09, 34.32], [-2.14, -10.1, 34.15], [-6.37, -8.7, 32.2], [-6.37, -11.49, 32.2], [-2.13, -10.1, 30.17], [-4.96, -10.1, 30.01], [-6.37, -8.7, 27.91], [-6.37, -11.49, 27.91], [-2.14, -10.1, 25.76], [-4.96, -10.1, 25.65], [-6.36, -11.51, 23.57], [-6.37, -8.72, 23.59], [-4.94, -10.08, 21.44], [-2.12, -10.07, 21.56], [-6.87, -11.11, 19.17], [-5.9, -8.34, 19.21], [-4.97, -15.68, 34.32], [-7.79, -15.69, 34.15], [-6.37, -14.29, 32.2], [-6.37, -17.08, 32.2], [-7.78, -15.69, 30.17], [-4.96, -15.69, 30.01], [-6.37, -14.29, 27.91], [-6.37, -17.08, 27.91], [-7.79, -15.69, 25.76], [-4.96, -15.69, 25.65], [-6.37, -17.1, 23.62], [-6.39, -14.3, 23.59], [-4.99, -15.74, 21.56], [-7.81, -15.73, 21.53], [-6.66, -17.1, 19.35], [-5.91, -14.26, 19.28]], "largest_force_eV_per_A": 0.018}, "run_times": ["structure search with the learned potential PET-MAD and D3 (240 atoms): 384 s on 16 vCPUs (AMD EPYC).", "r²SCAN+rVV10 relaxation of a slab in our DFT code, 5 runs (112 to 240 atoms): 113 to 934 s each on 16 vCPUs (AMD EPYC, Intel Xeon).", "r²SCAN+rVV10 single point of a slab in our DFT code, 5 runs (112 to 240 atoms): 66 to 1,049 s each on 16 vCPUs (AMD EPYC, Intel Xeon)."]}